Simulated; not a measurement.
{"formula": "NiPt5", "space_group": "Cmmm", "property": "surface energy and work function", "of": {"face": "(0 1 0)", "termination": "2 Pt, with NiPt at 1.89 Å beneath it as cut"}, "method": {"name": "r²SCAN on a slab", "program": "dft", "known_error": "In our r²SCAN tests on four faces of Fe and Ni, work functions were 0.25 to 1.0 eV too low, and Fe's mean surface energy matched measurement; other magnets' are untested."}, "notes": ["The slab was started in the crystal's magnetic order, and no other was tried at the face.", "The surface stress is rough: in our test on one face of a metal, it went from 0.8 to 1.9 N/m with the mesh and the thickness.", "The moments are sizes, for each element's outermost atoms, however deep those lie. Each is within a sphere whose radius is about 0.4 of its atom's shortest bond, so a change in that bond at the face changes the value by that alone.", "The cut breaks 52.9 Pt–Pt (2.76 to 2.87 Å) bonds per nm², for the two new faces together.", "The slab is bare and stoichiometric. A learned potential (PET-OMat) chose its cut and starting positions, from which r²SCAN relaxed it. A reconstruction may have been missed, and no other thickness was tried.", "The values leave out spin–orbit coupling.", "The remaining notes are on the crystal's structure and ground state.", "r²SCAN can give a metal moments that are too large, or that the real one lacks, and can choose the wrong order."], "caution": "The crystal's structure or ground state is in some doubt; see the notes after the results.", "structure": {"cell": {"a": 3.875, "b": 11.663, "c": 3.906}, "sites": [["Ni", "2a", 0, 0, 0], ["Pt", "2c", 0.5, 0, 0.5], ["Pt", "4i", 0, 0.3403, 0], ["Pt", "4j", 0, 0.1653, 0.5]], "relaxed_in": "r²SCAN", "starting_structure": "a calculated one from the Alexandria database", "slab": {"atoms": 24, "thickness_A": 11.7, "surface_cell": {"a": 5.5, "b": 5.5, "gamma": 90.5}}}, "values": {"surface_energy_J_per_m2": 1.91, "work_function_eV": 5.58, "tensile_surface_stress_averaged_over_directions_N_per_m": 3.2, "outer_atoms_move_out_from_slab_middle_A": {"Pt": -0.05}, "moment_within_spheres_of_topmost_atoms_μB": {"Ni": 1.22}, "their_moment_within_spheres_in_the_crystal_μB": {"Ni": 1.23}}, "ground_state": {"method": "r²SCAN", "program": "dft", "energy_above_hull_meV_per_atom": 0, "magnetic_order": "ferromagnetic", "kind_of_order_is_decided_in_this_method": false}, "notes_on_the_results": {"notes": ["The remaining notes are on the crystal's structure and ground state.", "A distortion to a lower symmetry strains the crystal by up to 0.3% and shifts atoms by up to 0.02 Å, which is averaged out in the structure that is given.", "Spin–orbit coupling takes the ground state's density of states at the Fermi level from 1.03 to 1.34 per eV per atom. So large a change may come from a sharp peak, and is then unreliable."]}, "run_times": {"this_property": ["The learned potential PET-OMat, first guess at the structure, which DFT may not use (12 atoms): 16 s on 4 vCPUs (Intel Xeon).", "The learned potential PET-OMat, screening and relaxations of candidate slabs, 3 runs (at most 96 atoms): from 28 s (1 face) to 3.4 min (13 faces) on 16 vCPUs, summing to 4.6 min.", "r²SCAN relaxation in a fixed cell, 3 runs (spin-polarised, cell with vacuum): from 63 s (24 atoms, 49 k-points, 4 steps) to 4.0 min (36 atoms, 35 k-points, 6 steps) on 16 vCPUs (AMD EPYC), summing to 7.5 min.", "r²SCAN single point, 6 runs (spin-polarised): from 78 s (12 atoms, 1,200 k-points) to 3.4 min (36 atoms, 63 k-points, cell with vacuum) on 16 vCPUs (AMD EPYC), summing to 15 min.", "Together these used 7.1 vCPU-hours.", "These runs were for 3 cuts of its faces together."]}}